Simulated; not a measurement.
{"formula": "Ca2SiS4", "space_group": "P2_1/m", "property": "relaxed structure and formation energy", "method": {"name": "r²SCAN", "program": "dft", "known_error": "On compounds other than oxides and halides in our tests, it missed measured formation enthalpies by 0.06 eV per atom and volumes by 1.6% on average. Its competing phases and elements may have used any of our builds. Put on one zero, their energies agreed within 0.13 meV per atom in nine of ten, but about one magnetic run in fifty ended in another state."}, "notes": ["A learned potential took the relaxation's first steps, and DFT finished it. No distortion of lower symmetry was looked for, except any that an order of spins or orbitals brings, so the crystal may be unstable against one.", "The hull is built from a list of measured and predicted phases of these elements, in the same method. Most of those were relaxed by a learned potential and then loosely by DFT, which in a few left the potential's cell as it was.", "A label such as Ca1 counts that element's sites, in the structure's order.", "The formation energy is relative to fcc Ca, diamond Si and orthorhombic S₈.", "The gap in r²SCAN is typically 20 to 30% too narrow, by our tests."], "structure": {"cell": {"a": 6.439, "b": 6.598, "c": 7.707, "beta": 107.58}, "sites": [["Ca", "2e", 0.2193, 0.25, 0.0523], ["Ca", "2e", 0.2545, 0.25, 0.5642], ["Si", "2e", 0.7631, 0.25, 0.1949], ["S", "2e", 0.5711, 0.25, 0.3737], ["S", "2e", 0.5851, 0.25, 0.917], ["S", "4f", 0.0145, 0.5029, 0.7451]], "relaxed_in": "r²SCAN", "before_relaxation": {"source": "a calculated one from the Alexandria database", "space_group": "P2_1/m", "cell": {"a": 6.475, "b": 6.628, "c": 7.747, "beta": 107.52}, "sites": [["Ca", "2e", 0.2205, 0.25, 0.0523], ["Ca", "2e", 0.2524, 0.25, 0.5637], ["Si", "2e", 0.7619, 0.25, 0.1945], ["S", "2e", 0.5701, 0.25, 0.3738], ["S", "2e", 0.5845, 0.25, 0.9167], ["S", "4f", 0.015, 0.5029, 0.7453]]}}, "values": {"formation_energy_eV_per_atom": -1.723, "energy_above_hull_meV_per_atom": 49, "cohesive_energy_eV_per_atom": 4.67, "band_gap_eV": 2.89, "gap_is_direct": false, "least_direct_gap_eV": 3.19, "density_g_per_cm3": 2.52, "volume_Å3_per_atom": 22.3, "magnetic_order": "none", "dimensions_of_bonding": 3, "is_polar": false, "nearest_neighbours_Å": {"Si–S": 2.1, "Ca–S": 2.81}, "neighbours": {"Ca1": "8 S (6 at 2.81 to 2.96 and 2 at 3.51 Å) and 2 Si at 3.34 and 3.43 Å [1 more S at 3.90 Å]", "Ca2": "8 S (6 at 2.85 to 2.97 and 2 at 3.47 Å)", "Si": "4 S (1 at 2.10, 1 at 2.11 and 2 at 2.13 Å) [SiS₄ tetrahedron, angles 100 to 115°]", "S1": "1 Si at 2.11 Å and 4 Ca (1 at 2.81, 1 at 2.85 and 2 at 3.47 Å)", "S2": "1 Si at 2.10 Å and 4 Ca (1 at 2.85, 1 at 2.90 and 2 at 3.51 Å)", "S3": "1 Si at 2.13 Å and 4 Ca at 2.87 to 2.97 Å"}, "shortest_distances_of_other_pairs_Å": {"Ca–Ca": 3.84}, "lowest_mixture_of_other_formulas": [{"formula": "CaS", "space_group": "Fm-3m", "share_of_atoms": 0.571, "formation_energy_eV_per_atom": -2.461, "structure_is_from": "the Materials Project"}, {"formula": "SiS2", "space_group": "Ibam", "share_of_atoms": 0.429, "formation_energy_eV_per_atom": -0.759, "structure_is_from": "the Materials Project"}], "energy_above_that_mixture_meV_per_atom": 9}, "notes_on_the_results": {"notes": ["Through its 8 S, Ca1 shares faces with 2 Ca, edges with 6 Ca and 4 Si, and corners with 6 Ca. Through its 8 S, Ca2 shares faces with 2 Ca, edges with 6 Ca and 3 Si, and corners with 6 Ca and 2 Si. Through its 4 S, Si shares edges with 7 Ca, and corners with 2 Ca.", "The crystal lies 49 meV per atom above another structure of this formula, one from the Materials Project in space group Pnma. That structure has a formation energy of −1.772 eV per atom and 24.7 Å³ per atom, and is listed with 28 atoms in its primitive cell. On its own mesh of k-points, that structure's gap is 3.6 eV in r²SCAN. The Materials Project or the COD lists a sample in that space group.", "The relaxed crystal is itself among the listed phases, one built by analogy with a form of Sr₂SiS₄.", "No moments survive from a start with parallel spins.", "The band gap is indirect, from Γ to the zone-boundary point k = (0.5, 0, 0). The least direct gap lies at the zone-boundary point k = (0.5, 0, 0). Here k is in the reciprocal axes of the conventional cell."]}, "run_times": {"relaxation_and_ground_state": ["The learned potential PET-MAD, first guess at the structure, which DFT may not use (14 atoms): 15 s on 4 vCPUs (Intel Xeon).", "r²SCAN single point, 2 runs (14 atoms): 16 s (30 k-points, spin-polarised) and 22 s (120 k-points) on 4 vCPUs (Intel Xeon).", "r²SCAN relaxation (14 atoms, 30 k-points, 6 steps): 9 s on 16 vCPUs (Intel Xeon).", "r²SCAN single point with band energies (14 atoms, 30 k-points, bands at 76 k-points): 11 s on 16 vCPUs (Intel Xeon).", "r²SCAN single point with band energies (14 atoms, 30 k-points, bands at 31 k-points): 21 s on 4 vCPUs (Intel Xeon).", "Together these used 10 vCPU-minutes."]}}